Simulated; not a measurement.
{"formula": "Zn2SiO5", "space_group": "Imm2", "property": "orbital make-up of the electronic states", "method": {"name": "r²SCAN, with Löwdin's projections of the states", "program": "our DFT code", "known_error": "In our tests on 61 crystals, our DFT code and VASP agreed within 0.05 eV on a centre and 1 point on a share nine times in ten, but another choice of orbitals often changes a share by 10 to 60% of itself, and typically moves a centre by 0.1 eV, or by 0.3 for an early metal's d and 0.7 for a metal's p."}, "notes": ["Our DFT code projects the states on free atoms' orbitals, made orthogonal by Löwdin's method, and our own script averages over energy, so counts and shares are approximate.", "A shell's centre is the mean energy of the middle 80% of its filled states, over all its element's atoms, and its marks are the means around their 10% and 90% points. Its count includes its share of the bonds, so a formally empty shell has one too.", "What a shell has below the lowest energy that is counted, as in the 2s bands of N, O and F, is left out, so its count can be short.", "In our tests against measurement (in arXiv:1505.05245 and arXiv:2007.11150), r²SCAN put the d states of Zn and Cd 1.6 to 3.2 eV too high.", "Energies are from the valence-band top, and states are counted down to −12 eV, or −17 for Zn 3d. A shell may have gaps between its marks, so its centre is a mean and needn't be a level. Weight in a distant band can pull a mark far out, and the centre too.", "The shares of the highest filled and the lowest empty state are means over any states that are degenerate with them. Those within 0.3 eV can differ, since a flatter band nearby can outweigh that state.", "The remaining notes are on the crystal's structure and ground state.", "The gap in r²SCAN is typically 20 to 30% too narrow, by our tests."], "caution": "Some of these results are doubtful; see the notes after them.", "values": {"filled_shells": {"Zn 3d": {"electrons_per_atom": 9.9, "centre_eV": -4.85, "lower_mark_eV": -6.2, "upper_mark_eV": -2.7}, "Si 3p": {"electrons_per_atom": 0.9, "centre_eV": -5.27, "lower_mark_eV": -7.4, "upper_mark_eV": -2.7}, "O 2p": {"electrons_per_atom": 5.0, "centre_eV": -3.85, "lower_mark_eV": -7.0, "upper_mark_eV": -1.2}}, "shares_within_0.3_eV_of_the_valence_band_top_percent": {"O 2p": 89, "Zn 3d": 7, "the rest": 4}, "shares_within_0.3_eV_of_the_conduction_band_bottom_percent": {"O 2p": 14, "the rest": 85}, "shares_of_the_highest_filled_state_percent": {"O 2p": 90, "Zn 3d": 7, "the rest": 3}, "shares_of_the_lowest_empty_state_percent": {"O 2p": 10, "the rest": 90}}, "structure": {"cell": {"a": 7.686, "b": 11.125, "c": 5.078}, "sites": [["Zn", "8e", 0.2222, 0.1541, 0], ["Si", "4d", 0, 0.1376, 0.488], ["O", "2a", 0, 0, 0.3782], ["O", "2b", 0, 0.5, 0.629], ["O", "4c", 0.3471, 0, 0.9613], ["O", "4d", 0, 0.1431, 0.8072], ["O", "8e", 0.1733, 0.1996, 0.3665]], "relaxed_in": "r²SCAN", "starting_structure": "a calculated one from the Alexandria database"}, "ground_state": {"method": "r²SCAN", "program": "our DFT code", "energy_above_hull_meV_per_atom": 115, "magnetic_order": "none"}, "notes_on_the_results": {"notes": ["The rest of the states lies in shells that aren't named, such as most elements' outer s, or in no orbital, as between the atoms. At the conduction-band bottom it is so large that the named shells are a poor description. Most metals' empty p shells aren't projected on, so their neighbours' counts and shares take in part of that weight."]}, "run_times": {"this_property": ["Our DFT code, r²SCAN single point with density of states (16 atoms, 6×6×6 k-mesh, 13×13×13 k-mesh for the density of states): 34 s on 16 vCPUs (AMD EPYC)."]}}